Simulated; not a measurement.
{"formula": "LiBaYBr6", "space_group": "P-31c", "property": "effective masses", "method": {"name": "r²SCAN+rVV10 without spin–orbit coupling or phonons, as the bare bands' conductivity masses, averaged over each edge's carriers at 300 K", "program": "The DFT code and BoltzTraP2 26.3.1"}, "notes": ["A carrier's mass is the harmonic mean over directions.", "The distance to the next band is the least at one k-point, among the states within 0.1 eV of the edge.", "Coordinates of k are in the reciprocal axes of the conventional cell.", "The remaining notes are on the crystal's structure and ground state.", "The gap of a halide in r²SCAN+rVV10 is typically 25 to 35% too narrow, by our tests."], "caution": "Some of these results are doubtful; see the notes after them.", "structure": {"cell": {"a": 7.122, "c": 13.748}, "sites": [["Li", "2c", "1/3", "2/3", 0.25], ["Ba", "2b", 0, 0, 0], ["Y", "2d", "2/3", "1/3", 0.25], ["Br", "12i", 0.006, 0.3712, 0.1344]], "relaxed_in": "r²SCAN+rVV10", "starting_structure": "a calculated one from the Alexandria database"}, "values": {"electron_mass_mₑ": 3.5, "electron_masses_by_direction_mₑ": {"in the ab plane": 3.0, "along c": 5.2}, "electron_density_of_states_mass_mₑ": 8.3, "effective_density_of_conduction_states_at_300_K_per_cm3": 6e+20, "conduction_bottom_at": "near k = (0.29, 0.26, 0.1)", "distance_to_the_next_conduction_band_eV": 0.0, "hole_mass_mₑ": 4.7, "hole_masses_by_direction_mₑ": {"in the ab plane": 11, "along c": 2.2}, "hole_density_of_states_mass_mₑ": 11, "effective_density_of_valence_states_at_300_K_per_cm3": 9.3e+20, "valence_top_at": "near k = (0.22, 0.11, 0)", "distance_to_the_next_valence_band_eV": 0.0}, "ground_state": {"method": "r²SCAN+rVV10", "program": "dft", "energy_above_hull_meV_per_atom": 38, "magnetic_order": "none"}, "notes_on_the_results": {"notes": ["With spin–orbit coupling the valence top is at Γ, so the holes' masses may differ from these.", "A check of the slopes at some points suggests that the interpolation makes the holes about 9% too heavy."], "on_the_method": {"known_error": "We have no test on bands as narrow as its electrons' and holes', whose masses depend strongly on the functional, and whose real carriers often hop as small polarons."}}, "run_times": {"this_property": ["r²SCAN+rVV10 single point with band energies, 5 runs (18 atoms, 32 k-points): from 6 s (bands at 17 k-points) to 55 s (bands at 320 k-points) on 16 vCPUs (Intel Xeon), summing to 2.3 min.", "r²SCAN+rVV10 single point with band energies, 2 runs (18 atoms, 32 k-points): 13 s (bands at 5 k-points) and 14 s (bands at 2 k-points) on 4 vCPUs (Intel Xeon).", "BoltzTraP2, band interpolation and Boltzmann transport (18 atoms, 18 bands, 359 irreducible k-points): 13 s on 4 vCPUs (Intel Xeon).", "Together these used 40 vCPU-minutes."]}}